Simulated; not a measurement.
{"material": "Fm-3m Co₂FeAl(100) on Fdd2 Y₃Ge₅(001)", "family": "joints between two conductors", "design": {"substrate": "Y3Ge5", "film": "Co2FeAl", "fit": 1}, "method": "One abrupt interface between two stoichiometric slabs in vacuum, at 0 K, with the film strained to the substrate. Indices are on the axes of each space group's standard setting. Each crystal was relaxed beforehand in r²SCAN+rVV10 in VASP. The learned potential PET-MAD ranked its faces and endings, and with D3 chose the arrangement, and but for magnetic metals and some other magnets set the film's thinning and inner displacements and each slab's far face, which DFT holds as they are. r²SCAN+rVV10 in our DFT code (PAW, 480 eV, dipole correction) relaxed up to 6 Å on each side of the interface, and the same atoms of each slab alone, for up to three pairs of endings. The values are those of the pair with the highest work of separation less the cost of its two cuts, which is the potential's less what the bare slabs gain in DFT.", "check_against_measurements": {"summary": "The works were compared with published values for 30 pairs. The 6 pairs of solid elements, whose values rest on estimated surface energies, were 0.27 J/m² off (root mean square), but the 24 of a metal on a carbide, nitride or boride, mostly measured as liquid drops and then raised by 28% (the median by which the solid metals' calculated surface energies exceed their liquids' measured surface tensions), were 1.3 J/m² too high on average, and their differences hardly beat predicting none (1.15 against 1.26 J/m²). The work functions of 41 faces, nearly all of elements, were 0.31 eV off, and 0.11 eV too low on average. Works between other compounds, and the distance, are unchecked. About a fifth of the library was added after this comparison: most of its magnets, ordered alloys and semimetals, every crystal of over 24 atoms, and those with Pr, Nd or a noble gas.", "properties": {"work of separation": {"bar": "missed, with an error in a change of 1.18 J/m², against a bar of 0.45 and 1.44 for predicting no change", "least_change_taken_as_resolved": "1.45 J/m²"}, "contact potential": {"bar": "missed, with an error in a change of 0.41 eV, against a bar of 0.30 and 0.82 for predicting no change", "least_change_taken_as_resolved": "0.45 eV"}}}, "warnings": ["Nothing tests how far the two crystals would react in time, or whether this interface could be grown. Other faces, endings or oxygen contents can give very different values."], "substrate": {"formula": "Y3Ge5", "space_group": "Fdd2", "lattice_lengths_A": [5.744, 17.311, 13.691], "face": "(001)", "cells_in_the_ending": 1, "outer_planes_before_relaxing": "Ge₂, Ge at 0.5 Å, Y₃ at 1.4 Å, Ge₂ at 2.5 Å", "on_the_relaxed_bare_face": "each element's outermost atom lies at a depth of 0.0 Å for Ge and 1.2 Å for Y", "bare_work_function_eV": 4.41}, "film": {"formula": "Co2FeAl", "space_group": "Fm-3m", "lattice_lengths_A": [5.644, 5.644, 5.644], "face": "(100)", "cells_in_the_ending": 1, "outer_planes_before_relaxing": "Co₂, FeAl at 1.4 Å, Co₂ at 2.8 Å", "on_the_relaxed_bare_face": "each element's outermost atom lies at a depth of 0.0 Å for Co, 1.5 Å for Al and 1.5 Å for Fe", "note": "The lattice lengths are the unstrained crystal's, and the bare levels the strained film's.", "bare_work_function_eV": 4.24}, "fit": "3 cells of Co₂FeAl(100) on 1 of Y₃Ge₅(001), with [001] along [100], in 49.7 Å² and 92 atoms; the film is strained by +2.2% and +1.8% in the plane and −2.2% along its normal", "values": {"work_of_separation_J_per_m2": 4.67, "shortest_distance_across_A": 2.34, "contact_potential_eV": -0.17}, "standard_errors": {}, "definitions": {"work_of_separation_J_per_m2": "The energy to part the interface into two relaxed slabs, with the film still strained.", "shortest_distance_across_A": "The shortest distance between an atom of the substrate and one of the film.", "contact_potential_eV": "The film's work function less the substrate's, on the bare faces that join."}, "search": ["the learned potential PET-MAD, with D3's dispersion, relaxed 32 placings of 2 pairs of endings, and has a work of separation of 4.53 J/m² for this one", "Y₃Ge₅ ends, before relaxing and in one cell of its face, in Ge₂, Ge at 0.5 Å, Y₃ at 1.4 Å, Ge₂ at 2.5 Å", "Co₂FeAl ends, before relaxing and in one cell of its face, in Co₂, FeAl at 1.4 Å, Co₂ at 2.8 Å", "the potential has no spin, and was given Ni in place of Co and Cr in place of Fe", "in the search, ferromagnetic Co₂FeAl kept its bulk's structure throughout"], "other_endings": ["in the same DFT with Co₂FeAl ending in FeAl, Co₂ at 1.4 Å, FeAl at 2.8 Å, which ranks 1.63 J/m² behind: contact potential −0.48 eV and work of separation 3.00 J/m², with a bare work function of 3.93 eV for Co₂FeAl and Fe–Ge nearest across (its joined cell's furthest atom, of Ge, moved 0.48 Å)"], "bonding": "shortest distance across 2.34 Å (Co–Ge, the film's atom first); contacts within 1.17 times their covalent radii and 0.7 Å of both atoms' shortest: Co–Ge 24.1 per nm² at 2.34–2.38 Å, Fe–Ge 6.0 per nm² at 2.59–2.66 Å, Co–Y 16.1 per nm² at 3.01–3.05 Å, Al–Y 6.0 per nm² at 3.56–3.62 Å", "structure": {"cell_A": [[5.744, 0.0, 0.0], [-2.872, 8.656, 0.0], [0.0, 0.0, 40.32]], "symbols": "Ge Ge Y Y Y Ge Ge Ge Ge Ge Y Y Y Ge Ge Ge Ge Ge Y Y Y Ge Ge Ge Ge Ge Y Y Y Ge Ge Ge Fe Al Co Co Fe Al Co Co Fe Al Co Co Fe Al Co Co Fe Al Co Co Fe Al Co Co Fe Al Co Co Fe Al Co Co Fe Al Co Co Fe Al Co Co Fe Al Co Co Fe Al Co Co Fe Al Co Co Fe Al Co Co Fe Al Co Co", "substrate_atoms": 32, "positions_from_the_learned_potential_A": [[1.44, 7.07, 7.05], [1.44, 1.6, 7.05], [-1.39, 7.3, 8.08], [4.27, 1.35, 8.07], [1.44, 4.33, 8.29], [-1.44, 4.33, 8.95], [1.61, 7.37, 9.48], [1.26, 1.29, 9.48], [2.96, 2.83, 10.53], [-0.09, 5.83, 10.53], [-0.04, 2.88, 11.61], [2.91, 5.78, 11.61], [2.87, 0.0, 11.7], [0.0, 0.0, 12.5], [2.53, 3.21, 13.01], [0.35, 5.45, 13.01], [-1.43, 7.14, 13.96], [4.3, 1.51, 13.96], [1.51, 7.23, 15.02], [1.36, 1.42, 15.01], [4.3, 4.33, 15.1], [1.43, 4.33, 15.86], [-1.04, 7.59, 16.46], [3.89, 1.06, 16.47], [-0.02, 2.8, 17.24], [2.88, 5.84, 17.24], [2.85, 2.92, 18.52], [0.01, 5.74, 18.53], [2.87, 8.65, 18.57], [-0.0, 8.65, 19.53], [-0.01, 2.89, 19.66], [2.88, 5.77, 19.66], [-0.0, 2.88, 33.27], [2.87, 2.88, 33.27], [4.3, 1.44, 31.89], [4.3, 4.33, 31.89], [2.87, 2.88, 30.51], [-0.0, 2.88, 30.51], [4.3, 4.33, 29.13], [4.3, 1.44, 29.13], [-0.0, 2.88, 27.75], [2.87, 2.88, 27.75], [4.3, 1.44, 26.38], [4.3, 4.33, 26.38], [2.87, 2.88, 25.0], [-0.0, 2.88, 25.0], [4.3, 4.33, 23.62], [4.3, 1.44, 23.62], [-0.0, 2.88, 22.24], [2.87, 2.88, 22.24], [4.3, 1.44, 20.86], [4.3, 4.33, 20.86], [-0.0, 8.65, 33.27], [2.87, 8.65, 33.27], [-1.44, 7.21, 31.89], [1.43, 1.44, 31.89], [2.87, 8.65, 30.51], [-0.0, 8.65, 30.51], [1.43, 1.44, 29.13], [-1.44, 7.21, 29.13], [-0.0, 8.65, 27.75], [2.87, 8.65, 27.75], [-1.44, 7.21, 26.38], [1.43, 1.44, 26.38], [2.87, 8.65, 25.0], [-0.0, 8.65, 25.0], [1.43, 1.44, 23.62], [-1.44, 7.21, 23.62], [-0.0, 8.65, 22.24], [2.87, 8.65, 22.24], [-1.44, 7.21, 20.86], [1.43, 1.44, 20.86], [2.87, 5.77, 33.27], [-0.0, 5.77, 33.27], [1.43, 4.33, 31.89], [1.43, 7.21, 31.89], [-0.0, 5.77, 30.51], [2.87, 5.77, 30.51], [1.43, 7.21, 29.13], [1.43, 4.33, 29.13], [2.87, 5.77, 27.75], [-0.0, 5.77, 27.75], [1.43, 4.33, 26.38], [1.43, 7.21, 26.38], [-0.0, 5.77, 25.0], [2.87, 5.77, 25.0], [1.43, 7.21, 23.62], [1.43, 4.33, 23.62], [2.87, 5.77, 22.24], [-0.0, 5.77, 22.24], [1.43, 4.33, 20.86], [1.43, 7.21, 20.86]], "relaxed_positions_A": [[1.44, 7.07, 7.05], [1.44, 1.6, 7.05], [-1.39, 7.3, 8.08], [4.27, 1.35, 8.07], [1.44, 4.33, 8.29], [-1.44, 4.33, 8.95], [1.61, 7.37, 9.48], [1.26, 1.29, 9.48], [2.96, 2.83, 10.53], [-0.09, 5.83, 10.53], [-0.04, 2.88, 11.61], [2.91, 5.78, 11.61], [2.87, 0.0, 11.7], [0.0, 0.0, 12.5], [2.53, 3.21, 13.01], [0.35, 5.45, 13.01], [-1.43, 7.14, 13.96], [4.3, 1.51, 13.96], [1.51, 7.25, 15.02], [1.36, 1.41, 15.02], [4.31, 4.33, 15.1], [1.43, 4.33, 15.8], [-1.1, 7.51, 16.46], [3.97, 1.15, 16.46], [0.02, 2.84, 17.25], [2.84, 5.82, 17.25], [2.86, 2.94, 18.61], [0.01, 5.72, 18.61], [2.87, 8.65, 18.65], [-0.0, 8.65, 19.62], [-0.02, 2.9, 19.72], [2.88, 5.76, 19.72], [-0.0, 2.88, 33.32], [2.87, 2.88, 33.32], [4.3, 1.44, 31.94], [4.3, 4.33, 31.94], [2.87, 2.88, 30.56], [-0.0, 2.88, 30.56], [4.3, 4.33, 29.18], [4.3, 1.44, 29.18], [-0.0, 2.88, 27.8], [2.87, 2.88, 27.8], [4.3, 1.44, 26.42], [4.3, 4.33, 26.42], [2.87, 2.88, 25.03], [-0.01, 2.88, 25.04], [4.3, 4.33, 23.64], [4.31, 1.44, 23.64], [-0.0, 2.88, 22.31], [2.86, 2.88, 22.23], [4.29, 1.44, 20.88], [4.3, 4.33, 20.91], [-0.0, 8.66, 33.32], [2.87, 8.66, 33.32], [-1.44, 7.21, 31.94], [1.43, 1.44, 31.94], [2.87, 8.66, 30.56], [-0.0, 8.66, 30.56], [1.43, 1.44, 29.18], [-1.44, 7.21, 29.18], [-0.0, 8.66, 27.8], [2.87, 8.66, 27.8], [-1.44, 7.21, 26.42], [1.43, 1.44, 26.42], [2.87, 8.66, 25.03], [-0.0, 8.66, 25.03], [1.43, 1.44, 23.65], [-1.44, 7.22, 23.64], [-0.0, 8.66, 22.28], [2.87, 8.66, 22.21], [-1.43, 7.22, 20.88], [1.45, 1.43, 20.86], [2.87, 5.77, 33.32], [-0.0, 5.77, 33.32], [1.43, 4.33, 31.94], [1.43, 7.21, 31.94], [-0.0, 5.77, 30.56], [2.87, 5.77, 30.56], [1.43, 7.21, 29.18], [1.43, 4.33, 29.18], [2.87, 5.77, 27.8], [-0.0, 5.77, 27.8], [1.43, 4.33, 26.42], [1.43, 7.21, 26.42], [-0.01, 5.77, 25.03], [2.87, 5.77, 25.04], [1.43, 7.22, 23.65], [1.43, 4.33, 23.64], [2.86, 5.78, 22.31], [-0.0, 5.77, 22.23], [1.43, 4.33, 20.89], [1.41, 7.22, 20.86]], "largest_force_eV_per_A": 0.051}, "run_times": ["structure search with the learned potential PET-MAD and D3 (92 atoms): 97 s on 16 vCPUs (Intel Xeon).", "r²SCAN+rVV10 relaxation of a slab in our DFT code, 5 runs (32 to 92 atoms): 44 to 1,045 s each on 16 vCPUs (AMD EPYC, Intel Xeon).", "r²SCAN+rVV10 single point of a slab in our DFT code, 4 runs (32 to 92 atoms): 22 to 515 s each on 16 vCPUs (AMD EPYC).", "r²SCAN+rVV10 single point of a slab in our DFT code (92 atoms): 6,320 s on 16 vCPUs (AMD EPYC)."]}